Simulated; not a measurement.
{"film": "amorphous InGaZnO₄ of low density (5.24 g/cm³)", "defect": "one H in an oxygen vacancy", "method": "Plane-wave PAW DFT in VASP 6.6.1, with the potentials In_d, Ga_d_GW, Zn, O and H, at 450 eV, in a periodic amorphous cell of about 72 metal atoms, made self-consistent at the one k-point (¼, ¼, ¼). Each run begins with a rough one in PBEsol, which in a charged cell gives a BRMIX warning, as it starts from neutral atoms. Every run is a single point at a structure that r²SCAN relaxed in our DFT code, in a cell that a learned potential had quenched. A defect's structure is a minimum from a search about one site. It needn't be the lowest there, nor its charge the stable one. The cell has one defect for about 100 O, and a uniform background cancels any charge. Its O are matched to the perfect film's by the least movement, which also names any vacant site, and a distance from the defect is from the nearest of that site and its H. r²SCAN and LAK are meta-GGAs, and HSE06 is a screened hybrid. A shift is a core electron's binding energy, as XPS sees it, less its element's mean in the perfect cell. An initial-state shift has no hole, and is that of the depth of r²SCAN's 1s level, for the metals too. A shift with the hole comes from the cost in total energy of taking an electron from one atom's O 1s, In 3d, Ga 2p or Zn 2p shell and out of the cell, while the valence electrons relax, without spin, and the atoms and the other core electrons are held. That cost less the 1s level's depth is set against its mean over eight O, or two atoms of that metal, drawn at random from the perfect cell, and the difference is added to the initial-state shift. A defect's cell is aligned with the perfect one on the levels of the half of the atoms that lie furthest from the defect. The atoms described are any hydroxyl's O, the nearest metal to any H on metal and, where electrons are trapped, the nearby metal or pair of metals whose spheres gain most s electrons in r²SCAN. Beside an H, those must also match the metals that hold the electrons in our DFT code. If that leaves no O or no metal, the most changed one is added, which is that within 4 Å whose 1s level the defect moves most, up or down. In, Ga and Zn count as bonded to O within 2.65, 2.35 and 2.5 Å, and to H within 2.45, 2.2 and 2.25, and H to O within 1.3.", "film's_making": "The film is modelled by 8 cubic, periodic and stoichiometric cells of 168 atoms, with no surface and no hydrogen of their own. A learned potential cooled each from a melt, at 10 K/ps from 1,900 to 700 K, in a swollen box that it then released, which left it less dense, with wider voids. r²SCAN relaxed the cells to zero pressure, though a cube keeps a shear stress of about 1 GPa, and aged them: it put a vacancy (neutral, and +2) or a proton at each O, or a hydride beside each metal atom, relaxed, undid that and relaxed again, and kept any form that was over 0.04 eV lower with no O–O or metal–metal bond. A wider search can still find lower ones. A sputtered or ALD film isn't made so, and its structure may differ.", "known_errors": "An initial-state shift can have the wrong sign beside a defect: in our first 450 or so defects, r²SCAN's hole added 0.4 to 1.0 eV at a hydroxyl, and took 0.3 to 1.0 eV from a metal with trapped electrons, 0.2 ± 0.1 from a hydride's metal and 0.1 ± 0.2 from an O beside a vacancy. Beside a charged defect that was alone, with no free carriers, the shifts would be roughly 0.2 eV higher for each positive charge and lower for each negative one, which can be 100% of them, and that isn't added. The few drawn atoms leave the zero of the shifts with a hole unsure by about 0.04 eV, or 8% of a shift of 0.5 eV. In five defects' cells, a cutoff of 600 eV or four k-points moved r²SCAN's shifts by at most 0.01 eV, or 2% of their mean size. Between gases, such shifts were within about 5% of those of PySCF with all electrons, though each metal had only two or three gases. No larger cell was tried, and no second code has repeated a film.", "lab_check": "Against hydroxyls' measured O 1s shifts in eight crystalline hydroxides and oxyhydroxides, r²SCAN's were 14% (0.16 eV) off on average, mostly too small, which passes our bar of 25%. LAK's and HSE06's were 12% off. In amorphous InGaZnO₄, ZnGa₂O₄ and ZnAl₂O₄, seven separations of O 1s from a metal's line, less the same in that metal's own oxide, were 92% (0.23 eV) off in r²SCAN, which misses that bar, though the sources themselves scatter by 0.1 to 0.3 eV. The shifts of metal–metal bonds in GaSe and InSe had the right sign and were 33% too small, but are too few for a test. No shift at a vacancy or a hydride was checked.", "series": "XPS shifts: single H atoms in oxygen vacancies in amorphous InGaZnO₄ of low density (5.24 g/cm³)", "cell": {"name": "cell 2, site 117", "atoms_with_no_defect": "In24 Ga24 Zn24 O96", "side_Å": 13.11, "film's_density_g/cm³": 5.24}, "charge": "+1", "hydrogen_is": "H on metal", "metals_about_the_vacant_site_in_the_perfect_film": "In2Zn2", "atoms_within_4_Å_of_the_defect_or_described_below,_by_their_numbers_in_this_cell,_xyz_in_Å": "the vacant site: -0.06 -0.11 -0.10; H 167: 0.00 0.00 0.00; In 7: 0.10 1.48 1.03; Zn 54: -1.04 -0.88 -1.86; In 4: -0.33 -1.82 1.23; Zn 65: 1.91 -0.86 -0.96; O 104: -1.31 -2.26 -0.57; O 156: 1.78 -1.84 0.62; O 74: 1.14 -0.17 -2.57; O 128: -1.31 0.87 -2.61; O 72: -1.90 1.13 2.11; O 116: 1.94 2.31 0.51; O 106: -1.16 2.90 0.19; O 147: 0.44 -1.11 3.00; Ga 27: 0.41 1.56 -2.99; O 143: 0.80 1.93 2.91; O 85: -2.14 -1.97 2.33; Ga 47: 2.26 -1.34 2.76; O 134: 3.74 -0.04 -0.83; Ga 40: -2.72 2.55 1.19; O 75: 3.29 0.18 2.20", "about_this_form": ["A wider search in r²SCAN has since found a lower form at this site and charge."], "atoms": [{"line": "O 1s of atom 74", "is": "the most changed O within 4 Å", "neighbours_(and_how_many_O_each_metal_has)": "Zn at 1.92 Å (4 O), Ga at 1.92 Å (4 O), Ga at 1.94 Å (4 O), Zn at 2.40 Å (4 O)", "from_the_defect_Å": 2.75, "in_the_perfect_film": "Ga at 1.87 Å (4 O), Ga at 1.89 Å (4 O), Zn at 1.96 Å (4 O)", "moved_from_there_Å": 0.26, "initial-state_shift_in_r²SCAN_eV": 0.76, "of_which_the_change_from_the_perfect_film_eV": 0.64, "shift_with_the_hole_eV": {"r²SCAN": 0.73, "LAK": 0.72, "HSE06": 0.75}}, {"line": "In 3d of atom 7", "is": "the nearest metal to an H on metal", "neighbours": "O at 2.06, 2.07, 2.09 and 2.30 Å; H at 1.80 Å; nearest metal Zn at 2.98 Å", "from_the_defect_Å": 1.8, "in_the_perfect_film": "O at 2.05, 2.06, 2.06, 2.09 and 2.29 Å; nearest metal Zn at 2.96 Å", "moved_from_there_Å": 0.1, "initial-state_shift_in_r²SCAN_eV": 0.07, "of_which_the_change_from_the_perfect_film_eV": 0.43, "shift_with_the_hole_eV": {"r²SCAN": -0.05, "LAK": -0.07, "HSE06": -0.07}}], "other_atoms_within_4_Å": {"columns": "the atom (and its neighbours), its distance from the defect in Å, its initial-state shift in r²SCAN, and the change in that from the perfect film, in eV", "rows": ["Zn 54 (4 O) 2.16 0.44 0.51", "In 4 (5 O and 1 H, was 6 O) 2.19 -0.24 0.34", "Zn 65 (4 O) 2.27 0.89 0.74", "O 104 (In3Zn) 2.53 0.32 0.48", "O 156 (In2GaZn) 2.63 0.23 0.36", "O 128 (Ga2Zn) 2.97 -0.38 0.23", "O 72 (In2GaZn) 3.06 0.08 -0.01", "O 116 (InGaZn) 3.06 -0.09 -0.04", "O 106 (InGa2) 3.12 -0.01 -0.03", "O 147 (InGaZn) 3.23 -0.21 0.20", "Ga 27 (4 O) 3.37 0.40 0.23", "O 143 (In2Zn) 3.58 -0.77 -0.03", "O 85 (In2Zn2) 3.70 -0.10 0.20", "Ga 47 (5 O) 3.81 0.04 0.16", "O 134 (Ga2Zn2) 3.83 0.82 0.12", "Ga 40 (4 O) 3.92 -0.01 -0.07", "O 75 (InGa2, was InGa2Zn) 3.97 0.29 -0.01"]}, "initial-state_shifts_in_r²SCAN_of_the_cell's_95_O": {"mean_change_from_the_perfect_film_of_the_12_within_4_Å_eV": 0.18, "greatest_eV": {"here": 1.03, "at_the_same_sites_in_the_perfect_film": 0.97}, "number_over_+0.8_eV": {"here": 2, "at_the_same_sites_in_the_perfect_film": 1}}, "rough_addition_to_the_shifts_beside_the_defect_if_it_were_alone,_with_no_background_or_free_carriers,_as_a_point_charge_in_the_film's_calculated_static_permittivity_eV": 0.25, "mean_seconds_for_one_hole_on_16_vCPUs,_with_the_last_two_starting_from_r²SCAN's_orbitals": {"the start in PBEsol": 204, "r²SCAN": 340, "LAK": 432, "HSE06": 2413}, "run_times": ["r²SCAN ground state, with core levels and field gradients, in VASP, 2 runs (168 atoms): 723 to 1,088 s each on 16 vCPUs (AMD EPYC).", "single points with a core hole in r²SCAN, then LAK, then HSE06, in VASP, 2 runs (168 atoms): 3,313 to 3,465 s each on 16 vCPUs (Intel Xeon).", "LAK ground state, with core levels and field gradients, in VASP (168 atoms): 763 s on 16 vCPUs (AMD EPYC).", "HSE06 ground state, with core levels and field gradients, in VASP (168 atoms): 2,871 s on 16 vCPUs (Intel Xeon)."]}